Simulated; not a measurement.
{"formula": "C3H9In", "space_group": "R-3", "property": "electric field gradients and quadrupole couplings", "method": {"name": "r²SCAN+rVV10", "program": "dft", "known_error": "In our tests on 74 crystals, 83 quadrupole couplings of various elements lay typically 10% from the measured ones, and within 25% four times in five, though small ones can be far off."}, "notes": ["The gradients are for atoms at rest. Vzz is the tensor's principal value of largest size. A coupling is the size of eQVzz/h, for the isotope's tabulated quadrupole moment Q (Stone, IAEA, INDC(NDS)-0833, 2021). A site's number counts its element's sites in the structure's order.", "Spin–orbit coupling is left out, which can move the gradients at and beside In. In our tests it moved some heavy elements' by next to nothing, and Bi's in Bi₂Se₃ by over half.", "Our tests had no ²H. Where water or a CH₃, NH₃ or NH₄ group turns, a measured coupling is an average, and can be far smaller.", "The remaining notes are on the crystal's structure and ground state.", "In a crystal of molecules, the gap in r²SCAN+rVV10 was typically 35 to 45% narrower than by G₀W₀ in our tests."], "values": {"sites": {"In": {"Vzz_1e21_V_per_m2": 50.9, "asymmetry": 0.16, "Vzz_axis": "at 89° to its shortest bond (to C)", "isotope": "115In", "quadrupole_coupling_size_MHz": 950, "highest_NQR_line_MHz": 158}, "C1": {"Vzz_1e21_V_per_m2": -0.75, "asymmetry": 0.13}, "C2": {"Vzz_1e21_V_per_m2": -0.53, "asymmetry": 0.04}, "C3": {"Vzz_1e21_V_per_m2": -0.66, "asymmetry": 0.39}, "H1": {"Vzz_1e21_V_per_m2": 2.94, "asymmetry": 0.05, "isotope": "2H", "quadrupole_coupling_size_MHz": 0.203, "highest_NQR_line_MHz": 0.155}, "H2": {"Vzz_1e21_V_per_m2": 2.9, "asymmetry": 0.05, "isotope": "2H", "quadrupole_coupling_size_MHz": 0.2, "highest_NQR_line_MHz": 0.153}, "H3": {"Vzz_1e21_V_per_m2": 2.92, "asymmetry": 0.04, "isotope": "2H", "quadrupole_coupling_size_MHz": 0.202, "highest_NQR_line_MHz": 0.153}, "H4": {"Vzz_1e21_V_per_m2": 2.9, "asymmetry": 0.04, "isotope": "2H", "quadrupole_coupling_size_MHz": 0.2, "highest_NQR_line_MHz": 0.152}, "H5": {"Vzz_1e21_V_per_m2": 2.93, "asymmetry": 0.05, "isotope": "2H", "quadrupole_coupling_size_MHz": 0.202, "highest_NQR_line_MHz": 0.154}, "H6": {"Vzz_1e21_V_per_m2": 2.92, "asymmetry": 0.04, "isotope": "2H", "quadrupole_coupling_size_MHz": 0.202, "highest_NQR_line_MHz": 0.153}, "H7": {"Vzz_1e21_V_per_m2": 2.92, "asymmetry": 0.04, "isotope": "2H", "quadrupole_coupling_size_MHz": 0.201, "highest_NQR_line_MHz": 0.153}, "H8": {"Vzz_1e21_V_per_m2": 2.89, "asymmetry": 0.04, "isotope": "2H", "quadrupole_coupling_size_MHz": 0.2, "highest_NQR_line_MHz": 0.152}, "H9": {"Vzz_1e21_V_per_m2": 2.85, "asymmetry": 0.04, "isotope": "2H", "quadrupole_coupling_size_MHz": 0.197, "highest_NQR_line_MHz": 0.15}}}, "structure": {"cell": {"a": 21.79, "c": 6.295}, "sites": [["In", "18f", 0.0279, 0.2231, 0.1689], ["C", "18f", 0.008, 0.4149, 0.6716], ["C", "18f", 0.0598, 0.2134, 0.4881], ["C", "18f", 0.0604, 0.8651, 0.9996], ["H", "18f", -0.0007, 0.55, 0.4355], ["H", "18f", 0.0082, 0.3724, 0.5801], ["H", "18f", 0.0177, 0.2019, 0.6024], ["H", "18f", 0.0344, 0.607, 0.2102], ["H", "18f", 0.0418, 0.8959, 0.0871], ["H", "18f", 0.0706, 0.5109, 0.2014], ["H", "18f", 0.0721, 0.1707, 0.4944], ["H", "18f", 0.0818, 0.8415, 0.1089], ["H", "18f", 0.099, 0.8973, 0.8786]], "relaxed_in": "r²SCAN+rVV10", "starting_structure": "a measured one from the Crystallography Open Database"}, "ground_state": {"method": "r²SCAN+rVV10", "program": "dft", "energy_above_hull_meV_per_atom": 160, "magnetic_order": "none"}, "notes_on_the_results": {"notes": ["By Löwdin's projections, In's p orbital along the axis of Vzz holds 0.19 electrons, and the two across it 0.50 each on average. These counts move charge from anions to cations, so they compare only between sites with like neighbours, and to about 0.03 electron. In our tests such counts followed large changes of a gradient, but not always those of about 10%.", "The remaining notes are on the crystal's structure and ground state.", "Its volume ends 6% smaller than in the measured structure from which it began. The calculation leaves out thermal and zero-point expansion."]}, "run_times": {"this_property": ["r²SCAN+rVV10 single point with electric field gradients (78 atoms, 54 k-points): 26 s on 16 vCPUs (Intel Xeon).", "r²SCAN+rVV10 single point (78 atoms, 54 k-points): 21 s on 16 vCPUs (AMD EPYC).", "Together these used 13 vCPU-minutes."]}}